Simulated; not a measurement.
{"formula": "MnI2", "space_group": "P-3m1", "property": "relaxed structure and ground state", "method": {"name": "PBEsol", "program": "dft", "in_general": "The crystal is relaxed with density functional theory in a plane-wave PAW code, using PBEsol, a GGA functional, with spin. DFT starts from a learned potential's guess (PET-MAD or PET-OMat) where that lies near the starting structure, and from the starting structure too where the guess goes far. A few collinear magnetic orders are tried wherever a moment survives, and the relaxation keeps the starting symmetry unless such an order lowers it. All this is at 0 K, for perfectly ordered crystals, without zero-point energy, spin–orbit coupling, a Hubbard U or long-range dispersion forces.", "caveats": ["Spin–orbit coupling, which is left out, may narrow this gap. In our tests on 207 iodides, pooled over methods from PBE and r²SCAN to hybrids and G₀W₀, it took 0.2 eV off the gap in the median, and up to 0.5."]}, "caution": "Some of these results are doubtful; see the notes after them.", "values": {"volume_Å3_per_atom": 32.56, "density_g_per_cm3": 5.25, "formation_energy_eV_per_atom": -0.327, "band_gap_eV": 1.38, "least_direct_gap_eV": 1.42, "magnetic_order": "antiferromagnetic", "net_spin_moment_μB_per_formula_unit": 0.0, "largest_atomic_spin_moment_μB": 4.34}, "structure": {"cell": {"a": 4.051, "c": 6.875}, "sites": [["Mn", "1a", 0, 0, 0], ["I", "2d", "1/3", "2/3", 0.2371]], "relaxed_in": "PBEsol", "starting_structure": "a calculated one from the Materials Project", "before_relaxation": {"space_group": "P-3m1", "cell": {"a": 4.169, "c": 7.146}, "sites": [["Mn", "1a", 0, 0, 0], ["I", "2d", "1/3", "2/3", 0.2309]]}}, "measured": ["Measured at an unlisted temperature: a = 4.160 Å and c = 6.820 Å (Wyckoff, Crystal Structures, volume 1, 1963; COD 9009110). The relaxed volume is 4.4% smaller. Only the cell is compared, since that entry's coordinates are uncertain."], "notes_on_the_results": {"notes": ["Relaxed MnI₂: space group P-3m1, 3 atoms in the primitive cell, 32.56 Å³ per atom, 5.25 g/cm³", "Neighbours: Mn has 6 I at 2.85 Å [MnI₆ octahedron]. I has 3 Mn at 2.85 Å.", "The strongest bonds, judged by their lengths, form layers, and the shortest contact between those is I–I at 4.31 Å.", "Formation energy: −0.327 eV per atom, from α-Mn (space group I-43m, taken as ferrimagnetic, unlike the real metal) and solid I₂ (space group Cmce).", "Magnetism: antiferromagnetic, with no net moment. Spins are opposed in 2/3 of the Mn–Mn pairs at 4.05 Å. The moments within atomic spheres, whose radii are about 0.4 of each atom's shortest bond and so grow with it, are Mn ±4.34 μB.", "This is the lowest state found from six collinear starts. On the structure relaxed from parallel spins, rougher runs with fewer k-points give the states these energies in meV per Mn, by the share of Mn–Mn pairs that are opposed: this order (2/3 at 4.06 Å, all at 6.92 Å and 1/3 at 7.03 Å), −26; 2/3 at 4.06 Å, none at 6.92 Å and 1/3 at 7.03 Å, −26; 2/3 at 4.06 Å, none at 6.92 Å and 2/3 at 7.03 Å, −24; 2/3 at 4.06 Å, all at 6.92 Å and 2/3 at 7.03 Å, −23; parallel, 0. With each relaxed and with the full k-points, this state lies 27 meV per Mn below parallel spins. The list leaves out further states, from −5.2 up.", "By our own fit to the orders' energies, the Mn–Mn pairs at 4.06 Å favour opposed spins, yet this order has 1/3 of them parallel. So a non-collinear order, which this search leaves out, is likely to be lower.", "This order strains the crystal by up to 0.3% and shifts atoms by up to 0.02 Å, which is averaged out in the structure above.", "Band gap (PBEsol): 1.38 eV, indirect. The least direct gap is 1.42 eV. That is in the zone of the magnetic cell, which is 4 times as large as the crystal's primitive cell and folds its bands. Spin–orbit coupling, which is left out, may narrow this gap. In our tests on 207 iodides, pooled over methods from PBE and r²SCAN to hybrids and G₀W₀, it took 0.2 eV off the gap in the median, and up to 0.5."]}, "run_times": {"this_calculation": ["PBEsol single point, 9 runs (spin-polarised): from 3 s (3 atoms, 144 k-points, light settings) to 16 s (12 atoms, 48 k-points, light settings) on 4 vCPUs, summing to 69 s.", "PBEsol relaxation, 3 runs (spin-polarised): from 7 s (3 atoms, 450 k-points, 4 steps) to 16 s (6 atoms, 48 k-points, 6 steps) on 4 vCPUs, summing to 32 s.", "PBEsol relaxation, 3 runs (spin-polarised): from 8 s (12 atoms, 30 k-points, 7 steps) to 14 s (6 atoms, 288 k-points, 4 steps) on 16 vCPUs, summing to 33 s.", "PBEsol single point with band energies, 3 runs (12 atoms, 144 k-points, spin-polarised): from 12 s (bands at 43 k-points) to 34 s (bands at 33 k-points) on 16 vCPUs, summing to 67 s.", "Together these used 33 vCPU-minutes."]}}